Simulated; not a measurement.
{"formula": "WMoNiB2", "space_group": "Imm2", "property": "orbital make-up of the electronic states", "method": {"name": "r²SCAN, with Löwdin's projections of the states", "program": "our DFT code", "known_error": "In our tests on 61 crystals, our DFT code and VASP agreed within 0.05 eV on a centre and 1 point on a share nine times in ten, but another choice of orbitals often changes a share by 10 to 60% of itself, and typically moves a centre by 0.1 eV, or by 0.3 for an early metal's d and 0.7 for a metal's p."}, "notes": ["Our DFT code projects the states on free atoms' orbitals, made orthogonal by Löwdin's method, and our own script averages over energy, so counts and shares are approximate.", "A shell's centre is the mean energy of the middle 80% of its filled states, over all its element's atoms, and its marks are the means around their 10% and 90% points. Its count includes its share of the bonds, so a formally empty shell has one too.", "Energies are from the Fermi level, and states are counted down to −12 eV, or −17 for W 5d, Mo 4d and B 2p. A shell may have gaps between its marks, so its centre is a mean and needn't be a level. Weight in a distant band can pull a mark far out, and the centre too.", "Densities of states are of both spins, and are converged to about 5%, except beside narrow peaks and in dips. Those at the Fermi level are averaged over about 0.1 eV, so beside a steep edge they take in its tail.", "The rest of the states lies in shells that aren't named, such as most elements' outer s, or in no orbital, as between the atoms. Most metals' empty p shells aren't projected on, so their neighbours' counts and shares take in part of that weight.", "These states are calculated without spin–orbit coupling, which would split W 5d."], "structure": {"cell": {"a": 3.183, "b": 4.542, "c": 7.07}, "sites": [["W", "2a", 0, 0, 0], ["Mo", "2a", 0, 0, 0.4003], ["Ni", "2b", 0, 0.5, 0.2002], ["B", "4d", 0, 0.2965, 0.7]], "relaxed_in": "r²SCAN", "starting_structure": "a calculated one from the Open Quantum Materials Database"}, "values": {"filled_shells": {"W 5d": {"electrons_per_atom": 4.9, "centre_eV": -3.84, "lower_mark_eV": -7.7, "upper_mark_eV": -1.0}, "Mo 4d": {"electrons_per_atom": 5.2, "centre_eV": -3.65, "lower_mark_eV": -7.5, "upper_mark_eV": -0.9}, "Ni 3d": {"electrons_per_atom": 8.7, "centre_eV": -2.98, "lower_mark_eV": -5.2, "upper_mark_eV": -1.1}, "B 2p": {"electrons_per_atom": 2.6, "centre_eV": -5.12, "lower_mark_eV": -8.8, "upper_mark_eV": -2.2}}, "states_at_the_fermi_level_per_eV_per_atom": 0.32, "mean_states_per_eV_per_atom_in_ranges_from_the_fermi_level": {"−1.5 to 0 eV": 0.46, "−0.3 to 0 eV": 0.32, "0 to 0.3 eV": 0.31, "0 to 1.5 eV": 0.45}, "shares_at_the_fermi_level_percent": {"Mo 4d": 36, "W 5d": 28, "Ni 3d": 23, "B 2p": 8, "the rest": 5}, "states_at_the_fermi_level_per_eV_per_atom_of_its_element": {"W 5d": 0.44, "Mo 4d": 0.58, "Ni 3d": 0.37, "B 2p": 0.067}}, "ground_state": {"method": "r²SCAN", "program": "our DFT code", "energy_above_hull_meV_per_atom": 0, "magnetic_order": "none"}, "notes_on_the_results": {"notes": ["Within 1.5 eV of the Fermi level the density of states, per eV and atom and averaged over about 0.1 eV, is highest (0.79) at the upper end of that range. Within 1.5 eV of the Fermi level it is lowest (0.30) at +0.15 eV."]}, "run_times": {"this_property": ["Our DFT code, r²SCAN single point with density of states (5 atoms, 14×14×14 k-mesh, 25×25×25 k-mesh for the density of states): 39 s on 16 vCPUs (AMD EPYC)."]}}